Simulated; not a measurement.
{"formula": "MnTiTe3", "space_group": "R-3", "property": "plasma frequency and Fermi velocity", "method": {"name": "r²SCAN+rVV10", "program": "The DFT code and BoltzTraP2 26.3.1", "known_error": "In our tests on 28 metals, its plasma frequencies missed the measured ones by 13% in the median and were mostly too high, most of all in the magnets Fe and FeSn, at 1.7 and 2.6 times the measured."}, "notes": ["BoltzTraP2 interpolated the bands from 1074 irreducible k-points. The sums over the Fermi surface are at 300 K, without spin–orbit coupling. The plasma frequency is Drude's, unscreened. All electrons are taken to have one mean free path λ, which isn't calculated. Correlations that make electrons heavier are left out.", "These are the figures of the magnetic order that is given, and can change much with that order.", "The remaining notes are on the crystal's structure and ground state.", "r²SCAN+rVV10 can give a metal moments that are too large, or that the real one lacks, and can choose the wrong order."], "caution": "Some of these results are doubtful; see the notes after them.", "structure": {"cell": {"a": 6.951, "c": 18.878}, "sites": [["Mn", "6c", 0, 0, 0.1602], ["Ti", "6c", 0, 0, 0.3315], ["Te", "18f", 0.0088, 0.3333, 0.2508]], "relaxed_in": "r²SCAN+rVV10", "starting_structure": "a calculated one from the Alexandria database"}, "values": {"plasma_frequency_eV": 0.48, "rms_fermi_velocity_1e5_m_per_s": 1.81, "resistivity_times_mean_free_path_1e-16_ohm_m2": 479, "lowest_plasma_frequency_eV": 0.3, "highest_plasma_frequency_eV": 0.72, "resistivity_times_mean_free_path_along_best_axis_1e-16_ohm_m2": 258, "resistivity_times_mean_free_path_along_worst_axis_1e-16_ohm_m2": 837}, "ground_state": {"method": "r²SCAN+rVV10", "program": "dft", "energy_above_hull_meV_per_atom": 66, "magnetic_order": "antiferromagnetic"}, "notes_on_the_results": {"notes": ["The plasma frequency is 0.30 eV in the ab plane and 0.72 along c, with a root mean square of 0.48. On their own k-mesh, these sums have 0.072 states per eV and atom at the Fermi level.", "The resistivity times λ is 837 × 10⁻¹⁶ Ω m² in the ab plane and 258 along c, with a harmonic mean of 479.", "In this method it has few carriers, whose number rests on a slight overlap of the bands, so these figures are only rough.", "The remaining notes are on the crystal's structure and ground state.", "The Mn and Ti ions lie on a symmetry axis and, by a rough count from the net moment, may have their d level partly filled, and no run started from a Jahn–Teller distortion that alternates from ion to ion. So r²SCAN+rVV10 could have missed a gap that needs such a distortion, or an order of the orbitals or charges.", "The ground state's bands, in r²SCAN+rVV10, touch or overlap only slightly, and that functional can close a real gap.", "Spin–orbit coupling takes the ground state's density of states at the Fermi level from 0.09 to 0.28 per eV per atom."]}, "run_times": {"this_property": ["r²SCAN+rVV10 single point with band energies, 8 runs (10 atoms, 7×7×7 k-mesh, spin-polarised): from 25 s (bands at 138 k-points) to 88 s (bands at 320 k-points) on 16 vCPUs, summing to 7.2 min.", "BoltzTraP2, band interpolation and Boltzmann transport, 4 runs (10 atoms, 12 bands): from 4 s (56 irreducible k-points) to 8 s (1,074 irreducible k-points) on 4 vCPUs (AMD EPYC), summing to 21 s.", "Together these used 1.9 vCPU-hours."]}}